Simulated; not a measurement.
{"material": "amorphous Ga₁₆Se₈₄", "family": "infrared chalcogenide glasses", "design": {"base": "Se", "second": "Ga", "second_percent": 16, "third": null, "third_percent": 0, "fourth": null, "fourth_percent": 0}, "nominal_atomic_percent": {"Ga": 16.0, "Se": 84.0}, "method": "One cell of this glass. A learned potential (a NEP) made a melt of about 100 atoms at 1400 K. The DFT code then cooled it on r²SCAN+rVV10's own forces, from 1200 to 300 K at 14 K/ps under 0.3 GPa, at Γ, with large-core PAW datasets, a cutoff of 300 eV, a smearing of 0.15 eV, steps of 10 fs and a loose convergence of the electrons. It then relaxed the atoms and the volume at 0 K, with its usual datasets. One cell's values scatter about the glass's. The load was chosen to bring six trial glasses near their measured densities when a learned potential cooled them. So fast a quench leaves more disorder than a real glass has, and the composition may really crystallise or unmix. The DFT code calculated the cells in r²SCAN+rVV10 at Γ, without spin. A cell counts as relaxed if no force is over 0.15 eV/Å. A learned potential proposes how the ions follow a strain or a field, and directions in which it slides are pinned. That can leave one cell's modulus a fifth too high. The moduli are Voigt's averages, an upper bound. Neighbours are counted within 0.4 Å of the sum of their covalent radii but not across four-membered rings, and their means are over the atoms. The mean bond length averages each kind of bond's median. The formation energy is from the elements' crystals, in the same build and at the same cutoff but on their own k-meshes, with no correction. The electrons' responses are plain r²SCAN's. ε∞ and the Born charges are by perturbation theory, on a shifted 2×2×2 mesh. The spectrum is the DFT code's, of independent electrons on a 2×2×2 mesh, with the empty bands raised by HSE06's shift. Tauc's line is fitted where α is 100,000 to 400,000 per cm. The index is at 1550 nm, from that spectrum alone. The index leaves out the defects' absorption, below the Tauc gap or under 0.25 eV in r²SCAN. From that cut up to the foot of the range of Tauc's fit, or to 0.2 eV above the cut if that is higher, ε₂ is capped by a curve of Tauc's form, (1 − cut/E)², which is scaled to meet the spectrum there, so that ε₂ falls to zero with no step. That shape is a choice. The cut, and the share of ε₂ that the cap keeps, are the whole glass's. A nearly gapless cell's index can be a fifth from the others'. The gap between a cell's HSE06 levels is left out where its gap at Γ in r²SCAN+rVV10 is under 0.25 eV, as such a cell may have a lower state with spin.", "check_against_measurements": "None of these values has been checked against measurements.", "atoms_in_the_cell": {"Ga": 16, "Se": 84}, "density_g_per_cm3": 4.461, "youngs_modulus_gpa": null, "mean_coordination": 2.5, "mean_bond_length_angstrom": 2.399, "formation_energy_ev_per_atom": -0.164, "refractive_index": 2.685, "tauc_gap_ev": 1.394, "bulk_modulus_gpa": null, "shear_modulus_gpa": null, "hse06_gap_between_levels_at_gamma_ev": null, "failures": ["It gave no response to a field. Its gap in r²SCAN is under 0.25 eV, at Γ or on a 2×2×2 mesh, which is too narrow for a response to a field."], "structure_relaxed_by_dft": {"cubic_cell_side_angstrom": 14.235, "positions_angstrom": {"Ga": [[1.092, 4.647, 11.079], [6.741, 11.112, 6.017], [2.946, 14.141, 9.599], [0.763, 13.953, 4.738], [2.807, 12.309, 6.615], [13.047, 6.524, 9.917], [7.461, 11.351, 14.021], [8.036, 14.057, 7.957], [10.334, 0.895, 10.581], [4.614, 8.978, 8.512], [13.986, 1.267, 12.057], [13.358, 11.222, 6.894], [6.734, 14.115, 11.503], [0.916, 5.341, 6.993], [8.389, 9.518, 8.845], [5.91, 3.169, 13.204]], "Se": [[11.078, 1.571, 8.399], [1.692, 5.692, 2.363], [0.646, 7.447, 5.806], [2.745, 12.254, 12.66], [2.083, 0.206, 11.885], [8.631, 10.22, 3.266], [8.757, 7.136, 8.093], [9.725, 11.895, 13.511], [9.31, 5.705, 5.035], [2.364, 7.926, 2.724], [9.786, 6.421, 10.197], [10.725, 1.278, 0.599], [13.359, 7.975, 0.761], [5.812, 12.976, 13.35], [14.106, 9.916, 8.893], [7.421, 9.072, 4.95], [13.152, 13.332, 8.176], [13.824, 2.849, 4.733], [11.5, 4.111, 2.722], [6.937, 9.234, 12.576], [4.918, 10.402, 11.807], [5.448, 6.777, 8.055], [13.004, 0.939, 1.345], [6.007, 3.861, 9.946], [0.476, 7.503, 13.158], [9.349, 6.929, 1.741], [5.231, 0.801, 9.885], [3.414, 8.953, 6.433], [4.269, 10.872, 5.322], [9.801, 4.661, 1.213], [13.154, 4.09, 6.623], [10.171, 11.016, 8.173], [2.513, 12.406, 2.089], [13.412, 5.716, 12.26], [0.551, 11.155, 1.839], [3.505, 8.728, 0.833], [12.166, 13.954, 11.761], [13.095, 12.052, 10.144], [11.554, 10.124, 5.768], [5.731, 8.09, 1.364], [0.117, 2.684, 10.172], [1.697, 0.308, 2.592], [6.161, 4.599, 5.269], [6.044, 2.382, 4.432], [6.35, 10.709, 8.447], [9.797, 7.839, 13.871], [7.808, 1.606, 12.966], [9.081, 12.347, 6.551], [10.649, 7.014, 6.493], [3.525, 4.399, 2.995], [9.712, 14.181, 2.189], [6.839, 11.251, 2.087], [1.741, 1.363, 8.072], [1.134, 6.309, 9.256], [13.809, 11.907, 14.088], [3.643, 8.767, 10.71], [12.153, 8.683, 9.492], [5.911, 6.118, 10.306], [2.88, 3.962, 6.763], [11.341, 4.851, 9.448], [0.895, 10.847, 12.433], [12.9, 6.914, 4.585], [6.71, 2.296, 2.214], [8.659, 13.341, 10.252], [12.915, 0.723, 5.222], [12.508, 9.098, 3.824], [10.199, 3.583, 4.619], [6.929, 5.321, 13.274], [2.719, 0.473, 6.032], [3.016, 4.903, 12.456], [10.516, 12.057, 1.473], [5.702, 5.785, 1.048], [4.116, 3.04, 11.44], [3.921, 5.421, 5.207], [8.938, 2.008, 7.565], [4.74, 2.278, 0.881], [13.988, 2.459, 14.115], [8.885, 9.566, 11.192], [0.849, 11.55, 5.254], [5.83, 14.192, 7.089], [2.778, 11.879, 8.92], [6.397, 13.28, 4.915], [9.415, 2.806, 11.69], [11.634, 9.322, 14.149]]}}, "notes_on_the_results": {"why_null": "Values of hse06_gap_between_levels_at_gamma_ev that aren't known to be sound are left out. Values of youngs_modulus_gpa, bulk_modulus_gpa and shear_modulus_gpa that aren't known to be sound are left out."}, "run_times": ["melt and quench on a learned NEP in LAMMPS, and an anneal on PET-MAD-S 1.6, of which only 4 hot melts are used here, 6 runs (100 atoms): 830 to 1,486 s each on 4 vCPUs (AMD EPYC).", "r²SCAN+rVV10 dynamics in the DFT code, for one of a quench's four stages, 16 runs (100 atoms): 182 to 244 s each on one H100.", "r²SCAN+rVV10 relaxation, 4 runs (100 atoms): 101 to 366 s each on 8 vCPUs (AMD EPYC).", "r²SCAN optical spectrum and HSE06 levels in the DFT code, 4 runs (100 atoms): 114 to 312 s each on 16 vCPUs (AMD EPYC, Intel Xeon).", "r²SCAN+rVV10 elastic constants in the DFT code, with the ions' moves proposed by the learned potential PET-MAD-S 1.6, 4 runs (100 atoms): 189 to 558 s each on 16 vCPUs (AMD EPYC, Intel Xeon).", "r²SCAN response to a field in the DFT code, 2 runs (100 atoms): 23 s each on one H100.", "r²SCAN+rVV10 force constants in the DFT code, along moves proposed by the learned potential PET-MAD-S 1.6, 2 runs (100 atoms): 153 to 173 s each on 16 vCPUs (AMD EPYC)."]}